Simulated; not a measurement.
{"formula": "CaAs2O6", "space_group": "P-31m", "property": "point defect", "of": {"defect": "interstitial Ca"}, "method": {"name": "r²SCAN supercell at one k-point, searched from several starting structures in PBEsol, relaxed in VASP, given its energies by single points in our DFT code, corrected for its size, and set against HSE06's band edges", "program": "VASP 6.6.1 for the supercells' structures, with our DFT code for their energies, our DFT code for the band edges and the permittivity, and pydefect 0.10.1 for the correction", "known_error": "This sort of defect wasn't checked systematically, but donors' levels deeper than 0.1 eV were 0.4 eV from measured ones on average, and anion vacancies' 0.6 eV; formation energies were 0.5 eV off for Schottky and Frenkel pairs, nearly all in halides, and a like calculation of neutral oxygen vacancies was 0.8 eV off. All those tests but the oxygen vacancies' had VASP's energies for the supercells, and not our DFT code's. The cells weren't relaxed again in our DFT code, which would usually change the energies only slightly. A capture's relaxation and emission peak are more sensitive to that."}, "notes": ["Charges from +2 to 0 were calculated, in a supercell of 72 atoms whose images lie 9.7 Å apart. There, at one mean-value k-point, away from Γ, VASP relaxed seven defect structures with PBEsol, and then, with r²SCAN, the best at each charge that the defect held. A relaxation stops, often at its first step in the second functional, once it is predicted to gain under 4 meV more in the first or 8 meV in the second, and that gain is counted. One that runs out of steps may have up to 50 meV left. The size correction (after Kumagai and Oba) uses a static permittivity of 7.0 to 11.1 by axis.", "Only its likeliest places were calculated, so a lower one may have been missed. Only the nearest neighbours are listed, so longer bonds may be left out. HSE06 often makes so wide a gap too narrow, by a few tenths of an eV or, in the widest, by over 2 eV, so levels may lie further from one edge or both than is given, and one just inside the true gap may be missed. The edges' error also passes into the formation energies of charged states, and of those with a shallow or localised carrier.", "The remaining notes are on the crystal's structure and ground state.", "The gap in r²SCAN is typically 20 to 30% too narrow, by our tests."], "caution": "Some of these results are doubtful; see the notes after them.", "structure": {"cell": {"a": 4.841, "c": 5.098}, "sites": [["Ca", "1a", 0, 0, 0], ["As", "2d", "1/3", "2/3", 0.5], ["O", "6k", 0.3769, 0, 0.2981]], "relaxed_in": "r²SCAN", "starting_structure": "a calculated one from the Materials Project"}, "values": {"host_band_gap_eV": 5.71, "stable_charges": [2, 0], "further_charges_may_be_stable": true, "transition_levels": [{"charges": "+2/0", "above_valence_band_eV": 3.86, "below_conduction_band_eV": 1.85}], "formation_energy_with_fermi_level_at_valence_band_top_eV": {"+2": -2.66, "+1": 1.51, "0": 5.06}, "formation_energy_with_fermi_level_in_mid_gap_eV": 3.05, "growth_for_these_energies": {"favours_the_defect": "most", "chemical_potentials_from_elements_at_0_K_eV": {"Ca": -5.91}, "in_equilibrium_with": ["solid Ca₂As₂O₇ (structure by analogy)", "solid As₂O₃ from the Materials Project"]}, "opposite_growth": {"chemical_potentials_from_elements_at_0_K_eV": {"Ca": -7.78}, "in_equilibrium_with": ["O₂ gas at 1000 K and 1 bar", "solid AsO₂ from the Materials Project"], "adds_to_formation_energy_eV": 1.87}, "capture_of_a_carrier": {"charge_before": 0, "captures": "hole", "zero_phonon_line_eV": 3.55, "relaxation_energy_eV": null, "mean_phonon_energy_meV": null, "huang_rhys_factor": null, "classical_barrier_to_nonradiative_capture_eV": null, "emission_peak_if_radiative_eV": null, "emission_width_at_300_K_eV": null}}, "ground_state": {"method": "r²SCAN", "program": "our DFT code", "energy_above_hull_meV_per_atom": 0, "magnetic_order": "none"}, "notes_on_the_results": {"notes": ["Aligned by the mean electrostatic potential, HSE06's valence-band top lies 0.85 eV below r²SCAN's, and its conduction-band bottom 0.41 eV above r²SCAN's, whose gap is 4.45 eV with the supercell's settings. Unless it is said below, a deep level stays put while those edges move, so its depth changes by that edge's shift.", "The formation energies and levels are from single points in our DFT code with r²SCAN, at the same k-point, on the structures that VASP relaxed: the perfect cell's and the defect's at charges of +2, +1 and 0. The elements' energies are our DFT code's too, as the chemical potentials are. The structures, the spins, the orbitals that decide which states count and the relaxation that follows a capture are VASP's. So are r²SCAN's own gap and band edges above, and the energy by which the perfect crystal traps a carrier, which therefore compares only roughly with the energies here.", "The level (+2/0) takes more than one electron at once (negative U), and there the charge +1 lies 0.31 eV higher.", "At a charge of +2, it has 6 O at 2.23 Å. At a charge of 0, it has 6 O at 2.24 to 2.39 Å and 1 As at 2.60 Å.", "From its element at 0 K, whatever else that would form, it costs 5.91 eV less.", "At a charge of 0 the defect can capture a hole from the valence-band top, which frees 3.55 eV. The energy that the atoms then give to phonons is too sensitive to the small forces that were left on the initial structure, so it isn't given, and nor is what follows from it. Any error in HSE06's gap passes into these energies. This capture is at the level (+1/0), 3.55 eV above the valence-band top and 2.16 eV below the conduction-band bottom. That isn't among the levels above, since the state at a charge of +1 misses being stable by 0.31 eV where it comes nearest. In that state, with one unpaired electron and 76% of the atoms' spin on one As and three O, it has 6 O at 2.23 to 2.31 Å and 1 As at 2.70 Å. The hole is taken from its band's edge, though by this method it first traps itself in this crystal, by 0.88 eV, which would lower the zero-phonon line by as much.", "No run was made at a negative charge, since the search stops where PBEsol shows no level of the defect's own for more electrons, so such a state isn't ruled out.", "O₂ is taken as no richer than at 1000 K and 1 bar, and all else is at 0 K. With the Fermi level less than 1.33 eV above the valence-band top its energy is below zero, so it would form until it had pushed the Fermi level back."]}, "run_times": {"this_property": ["Our DFT code, r²SCAN single point, 5 runs: from 6 s (9 atoms, 5×5×5 k-mesh) to 73 s (73 atoms, 1 k-point, spin-polarised, charged cell) on 4 vCPUs, summing to 3.0 min.", "Our DFT code, HSE06 single point with band energies (9 atoms, 4×4×4 k-mesh, bands at 4 k-points): 21 s on 16 vCPUs (AMD EPYC).", "Our DFT code, r²SCAN single point with band energies (9 atoms, 6×6×6 k-mesh, bands at 4 k-points): 7 s on 4 vCPUs (AMD EPYC).", "Our DFT code, r²SCAN DFPT Γ-point phonons, permittivity and Born charges with their ground state (9 atoms, 5×5×5 k-mesh, further k-points of its own for the field's response): 11 s on 16 vCPUs (AMD EPYC).", "pydefect, finite-size charge corrections, 9 runs: 2 s each on 4 vCPUs, summing to 18 s.", "Its runs, timed or not, include those on the perfect crystal, and any on an element, but not those behind its hull of competing phases."]}}